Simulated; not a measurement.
{"formula": "La2MnZnN", "space_group": "P4/mmm", "property": "relaxed structure and formation energy", "method": {"name": "r²SCAN", "program": "dft", "known_error": "On magnetic metals in our tests, it missed measured formation enthalpies by 0.08 eV per atom and volumes by 2% on average. Its competing phases and elements may have used any of our builds. Put on one zero, their energies agreed within 0.13 meV per atom in nine of ten, but about one magnetic run in fifty ended in another state."}, "notes": ["A learned potential took the relaxation's first steps, and DFT finished it. No distortion of lower symmetry was looked for, except any that an order of spins or orbitals brings, so the crystal may be unstable against one.", "The hull is built from a list of measured and predicted phases of these elements, in the same method. Most of those were relaxed by a learned potential and then loosely by DFT, which in a few left the potential's cell as it was.", "In our tests the cohesive energies of 22 transition metals missed by 0.4 eV per atom on average, and a compound carries its elements' errors in proportion.", "The states at the Fermi level are averaged over about 0.1 eV.", "Our list of phases has no other structure of this formula, so none was compared.", "r²SCAN can give a metal moments that are too large, or that the real one lacks, and can choose the wrong order."], "structure": {"cell": {"a": 5.284, "c": 3.812}, "sites": [["La", "2e", 0, 0.5, 0.5], ["Mn", "1a", 0, 0, 0], ["Zn", "1c", 0.5, 0.5, 0], ["N", "1b", 0, 0, 0.5]], "relaxed_in": "r²SCAN", "before_relaxation": {"source": "a calculated one from the Alexandria database", "space_group": "P4/mmm", "cell": {"a": 5.272, "c": 3.668}, "sites": [["La", "2e", 0, 0.5, 0.5], ["Mn", "1a", 0, 0, 0], ["Zn", "1c", 0.5, 0.5, 0], ["N", "1b", 0, 0, 0.5]]}}, "values": {"formation_energy_eV_per_atom": -0.752, "energy_above_hull_meV_per_atom": 2, "cohesive_energy_eV_per_atom": 4.22, "band_gap_eV": 0.0, "states_at_fermi_level_per_eV_per_atom": 0.29, "unenhanced_sommerfeld_coefficient_mJ_per_K2_per_mol_of_atoms": 0.68, "density_g_per_cm3": 6.43, "volume_Å3_per_atom": 21.29, "magnetic_order": "antiferromagnetic", "kind_of_order_is_decided_in_this_method": true, "net_moment_μB_per_formula_unit": 0.0, "dimensions_of_bonding": 3, "is_polar": false, "nearest_neighbours_Å": {"Mn–N": 1.91, "La–N": 2.64, "La–Zn": 3.26}, "neighbours": {"La": "2 N at 2.64 Å (180° apart), 4 Mn at 3.26 Å, 4 Zn at 3.26 Å and 6 La (4 at 3.74 and 2 at 3.81 Å)", "Mn": "2 N at 1.91 Å (180° apart) and 8 La at 3.26 Å", "Zn": "8 La at 3.26 Å", "N": "2 Mn at 1.91 Å (180° apart) and 4 La at 2.64 Å [NMn₂La₄ octahedron]"}, "shortest_distances_of_other_pairs_Å": {"Mn–Zn": 3.74, "Mn–Mn": 3.81, "Zn–Zn": 3.81}, "lowest_mixture_of_other_formulas": [{"formula": "La3ZnN", "space_group": "Pnma", "share_of_atoms": 0.333, "formation_energy_eV_per_atom": -0.799, "structure_is_from": "OQMD"}, {"formula": "LaN", "space_group": "I4mm", "share_of_atoms": 0.267, "formation_energy_eV_per_atom": -1.531, "structure_is_from": "our own calculations"}, {"formula": "LaZn2", "space_group": "Imma", "share_of_atoms": 0.2, "formation_energy_eV_per_atom": -0.4, "structure_is_from": "the Materials Project"}, {"formula": "Mn", "share_of_atoms": 0.2}], "energy_above_that_mixture_meV_per_atom": 2}, "notes_on_the_results": {"notes": ["The formation energy is relative to double hcp La, antiferromagnetic δ-Mn (lower in r²SCAN than its usual form), hcp Zn and N₂ molecules.", "The LaN in the mixture lies 12 meV per atom below a measured form, which is in space group Fm-3m (COD 1537959).", "Its electrons could fill whole bands, but these overlap the next by at least 1.10 eV."]}, "run_times": {"relaxation_and_ground_state": ["The learned potential PET-OMat, first guess at the structure, which DFT may not use (5 atoms): 11 s on 4 vCPUs (AMD EPYC).", "r²SCAN single point, 10 runs (spin-polarised): from 8 s (5 atoms, 90 k-points) to 27 s (10 atoms, 400 k-points) on 4 vCPUs, summing to 2.4 min.", "r²SCAN single point, 2 runs (20 atoms, 128 k-points, spin-polarised, light settings): 10 to 31 s each on 16 vCPUs.", "r²SCAN relaxation, 2 runs (5 atoms, 350 k-points, spin-polarised): 14 s (2 steps) and 34 s (6 steps) on 4 vCPUs (Intel Xeon).", "r²SCAN relaxation, 2 runs (spin-polarised, 5 steps): 15 s (10 atoms, 245 k-points) and 31 s (20 atoms, 90 k-points) on 16 vCPUs.", "r²SCAN single point with band energies (10 atoms, 400 k-points, bands at 123 k-points, spin-polarised): 16 s on 16 vCPUs (AMD EPYC).", "Together these used 41 vCPU-minutes."]}}